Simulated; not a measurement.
{"formula": "Rb3SrPu2O9", "space_group": "Cm", "property": "Bader charges", "method": {"name": "r²SCAN+U (U = 1 eV on Pu), with Bader's analysis of the density", "program": "our DFT code", "known_error": "In our tests on over 100 crystals, our DFT code's and VASP's mean charges of an element differed by 0.01 e in the median, and by about 0.3 e at most, in perchlorates, where our DFT code's match a calculation with all the electrons."}, "notes": ["Sites are numbered by element in the order of the structure's list, and are given only where an element's atoms differ by 0.05 e or more.", "A Bader charge is not an oxidation state: in a salt it's usually smaller, and in an alloy it also counts how the atoms share the space.", "Our own script averages the atoms' charges, and gives any maximum of the density on a bond between two like atoms of a non-metal or metalloid to those atoms.", "The values leave out spin–orbit coupling.", "The remaining notes are on the crystal's structure and ground state.", "With spin–orbit coupling a gap in r²SCAN+U is usually too narrow, so it needn't be nearer the real one than the gap without.", "r²SCAN+U can choose the wrong magnetic order, or give one to a crystal that really has none.", "With a U, an order of the f orbitals can distort a crystal far more than it really does."], "caution": "The crystal's structure or ground state is in some doubt; see the notes after the results.", "structure": {"cell": {"a": 10.759, "b": 6.157, "c": 7.616, "beta": 90.03}, "sites": [["Rb", "2a", 0, 0, 0], ["Rb", "2a", 0.3322, 0, 0.6797], ["Rb", "2a", 0.6648, 0, 0.3378], ["Sr", "2a", 0.6653, 0, 0.8403], ["Pu", "2a", 0.3345, 0, 0.18], ["Pu", "2a", 0.998, 0, 0.4958], ["O", "2a", 0.1476, 0, 0.3434], ["O", "2a", 0.487, 0, 0.0334], ["O", "2a", 0.8536, 0, 0.6443], ["O", "4b", 0.0741, 0.2244, 0.6437], ["O", "4b", 0.258, 0.2227, 0.0316], ["O", "4b", 0.4134, 0.2502, 0.3431]], "relaxed_in": "r²SCAN+U (U = 1 eV on Pu)", "starting_structure": "a calculated one from the Alexandria database"}, "values": {"mean_charges_e": {"Rb": 0.86, "Sr": 1.64, "Pu": 2.7, "O": -1.07}, "charges_of_unlike_sites_e": {"Pu1": 2.65, "Pu2": 2.74, "O1": -1.04, "O2": -1.13, "O3": -1.02, "O4": -1.05, "O5": -1.09, "O6": -1.07}, "mean_basin_volumes_Å3": {"Rb": 23.5, "Sr": 16.6, "Pu": 13.7, "O": 15.3}}, "ground_state": {"method": "r²SCAN+U", "program": "our DFT code", "energy_above_hull_meV_per_atom": 46, "magnetic_order": "ferrimagnetic"}, "notes_on_the_results": {"notes": ["The remaining notes are on the crystal's structure and ground state.", "The crystal's relaxation began in space group P-3m1 with 15 atoms in the primitive cell, and didn't keep that symmetry.", "The ground state's moments on plutonium are the spins alone, without the orbital moments that spin–orbit coupling brings. The real moments on plutonium, and their order, may be quite different, or they may vanish."]}, "run_times": {"this_property": ["Our DFT code, r²SCAN+U single point with Bader charges (15 atoms, 144 k-points, spin-polarised): 64 s on 16 vCPUs (Intel Xeon)."]}}